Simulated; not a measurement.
{"formula": "Tb2OS2", "space_group": "P2_1/c", "property": "Bader charges", "method": {"name": "r²SCAN, with Bader's analysis of the density", "program": "our DFT code", "known_error": "In our tests on ten compounds of lanthanides with 4f in the core, our DFT code's charge on the lanthanide was 0.03 to 0.08 e higher than VASP's, and no other element's differed by more."}, "notes": ["Sites are numbered by element in the order of the structure's list, and are given only where an element's atoms differ by 0.05 e or more.", "A Bader charge is not an oxidation state: in a salt it's usually smaller, and in an alloy it also counts how the atoms share the space.", "Our own script averages the atoms' charges, and gives any maximum of the density on a bond between two like atoms of a non-metal or metalloid to those atoms.", "The remaining notes are on the crystal's structure and ground state.", "Tb is calculated as trivalent, with its 4f electrons held in the core, so their moment and levels are left out. Its PAW file is pslibrary's, regenerated with an added f projector that was set by agreement with VASP.", "Tb's filled 4f level can really lie above the anions' bands, and narrow the gap greatly.", "The gap in r²SCAN is usually too narrow, unless a real 4f level lies inside it."], "caution": "The crystal's structure or ground state is in some doubt; see the notes after the results.", "structure": {"cell": {"a": 8.296, "b": 6.925, "c": 6.883, "beta": 99.35}, "sites": [["Tb", "4e", 0.0768, 0.1426, 0.3206], ["Tb", "4e", 0.3616, 0.554, 0.2495], ["O", "4e", 0.1167, 0.0871, 0.6496], ["S", "4e", 0.1796, 0.6355, 0.5737], ["S", "4e", 0.4233, 0.2231, 0.4699]], "relaxed_in": "r²SCAN", "starting_structure": "a calculated one from the Materials Project"}, "values": {"mean_charges_e": {"Tb": 2.04, "O": -1.4, "S": -1.34}, "charges_of_unlike_sites_e": {"Tb1": 2.08, "Tb2": 2.01}, "mean_basin_volumes_Å3": {"Tb": 15.3, "O": 12.8, "S": 27.1}}, "ground_state": {"method": "r²SCAN", "program": "our DFT code", "energy_above_hull_meV_per_atom": 6, "magnetic_order_without_4f_moments": "none"}, "notes_on_the_results": {"notes": ["The remaining notes are on the crystal's structure and ground state.", "Learned potentials relaxed some other structures of this formula and put them higher, and DFT didn't calculate them, so one may still be lower."]}, "run_times": {"this_property": ["Our DFT code, r²SCAN single point with Bader charges (20 atoms, 112 k-points): 13 s on 16 vCPUs (AMD EPYC)."]}}